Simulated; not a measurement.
{"formula": "AlNbVO6", "space_group": "P4_2nm", "property": "refractive index and optical absorption", "method": {"name": "r²SCAN+U by independent particles, moved to HSE06's gap, without excitons, local fields, phonons or spin–orbit coupling", "program": "dft", "known_error": "We have no test on magnets, and in our tests on 54 other crystals with direct gaps over 1.2 eV, it missed the refractive index measured below the gap by 3% on average."}, "notes": ["The onsets share the error of HSE06's gap. In our tests on seven magnetic oxides of Ti or V, HSE06's gap was 0.9 to 2.2 eV wider than the measured one.", "The remaining notes are on the crystal's structure and ground state.", "r²SCAN+U can choose the wrong magnetic order, or give one to a crystal that really has none.", "A U can give moments to a compound with one d electron that really has none, as it does the metal SrVO₃, and VO₂, whose ions really pair."], "caution": "Some of these results are doubtful; see the notes after them.", "values": {"refractive_index_at_long_wavelengths": 2.28, "electronic_permittivity": 5.2, "refractive_index_at_589_nm": 2.37, "refractive_index_at_589_nm_by_polarisation": {"across c": 2.35, "along c": 2.41}, "birefringence_at_long_wavelengths": 0.056, "birefringence_at_589_nm": 0.052, "abbe_number": 18, "onset_of_direct_absorption_at_1_per_μm_eV": 3.14, "onset_above_band_gap_eV": 0.14, "onset_of_direct_absorption_at_10_per_μm_eV": 4.19, "direct_absorption_at_589_nm_per_μm": 0, "efficiency_of_an_ideal_solar_cell_0.5_μm_thick_by_direct_absorption_percent": 2.3}, "structure": {"cell": {"a": 4.53, "c": 8.875}, "sites": [["Al", "2a", 0, 0, 0], ["Nb", "2a", 0, 0, 0.3392], ["V", "2a", 0, 0, 0.6703], ["O", "4c", 0.1903, 0.1903, 0.8354], ["O", "4c", 0.2026, 0.2026, 0.1603], ["O", "4c", 0.2044, 0.2044, 0.4982]], "relaxed_in": "r²SCAN+U (U = 1 eV on V)", "starting_structure": "a calculated one from the Alexandria database"}, "ground_state": {"method": "r²SCAN+U", "program": "dft", "energy_above_hull_meV_per_atom": 36, "magnetic_order": "antiferromagnetic"}, "notes_on_the_results": {"notes": ["Every transition is moved up by 1.60 eV, which makes the least direct gap 3.13 eV, as in HSE06. The band gap in HSE06 is 3.01 eV, and without phonons nothing is absorbed between the two.", "The transition across r²SCAN+U's least direct gap, at R, is weak: its Kane energy 2|p|²/m is 0.02 eV, as a mean over polarisations (0.03 across c and 0.00 along c). The first transition at that point whose mean Kane energy is 1 eV or more lies 1.60 eV higher.", "Some polarisation reaches 1 per μm at 3.13 eV, and each has done so by 3.68 eV. But they don't all reach it at once until 3.85 eV. By axis, it is first reached at 3.13 eV across c and 3.68 eV along c.", "Up to 10 eV, the mean ε₂, smoothed, has 5 peaks, of which the lowest in energy and the most prominent are 0.27 at 3.4 eV, 6.3 at 4.8 eV, 6.7 at 6.5 eV and 4.6 at 8.0 eV.", "Sunlight (AM1.5G) offers 1.8 mA/cm² above the band gap of 3.01 eV, of which a film 500 nm thick on a mirror, with no reflection at its front, absorbs 0.9 by direct transitions. With only the radiative loss of a perfect absorber with that gap, a film's efficiency would be 2.3%. That is as uncertain as the absorption near the edge.", "The shift exceeds the gap that it corrects, so the strength of the absorption near the edge is uncertain. Where that absorption is strong, the index is uncertain too, even at long wavelengths. In a magnet one shift for all transitions is crude, and those within an ion's own shell, which colour many such crystals, are missing."]}, "run_times": {"this_property": ["HSE06 single point with band energies (18 atoms, 75 k-points, bands at 7 k-points, spin-polarised): 73 s on 16 vCPUs (AMD EPYC).", "r²SCAN+U single point with independent-particle optics, 2 runs (18 atoms, 192 k-points, spin-polarised): 39 s (1 k-point for the optics, 45 empty bands) and 11 min (65 empty bands) on 16 vCPUs (AMD EPYC).", "Together these used 3.4 vCPU-hours."]}}